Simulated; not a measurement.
{"formula": "LiGdF4", "space_group": "I4_1/a", "property": "the bulk modulus, at the volume where the RPA's energy is least", "method": {"name": "the RPA on the bulk modulus, starting from the crystal as relaxed in r²SCAN", "program": "VASP 6.6.1; our DFT code", "in_general": "Exact exchange plus correlation in the random-phase approximation (RPA), on r²SCAN's orbitals, at five volumes, without vibrations. The ground state's own method gives the curve's shape. Against measurements listed by Goldzak et al. (2022) and Levämäki et al. (2014), it missed on average by 2% for seven simple insulators, 4% for ten nonmagnetic transition metals and 7% for five soft metals. r²SCAN missed by 3, 8 and 6%. VASP gives the exchange and correlation energies, or our DFT code for a soft metal, and in a check the other repeats them. Our own scripts choose the cells, combine and extrapolate the runs, and fit the curve.", "caveats": ["The error allows for that.", "The error is judged from the energies' scatter and their changes with the settings, and from the error of the volume, on which a modulus depends steeply. It leaves out the RPA's own error."]}, "notes": ["VASP calculated the energy by the RPA, with exact exchange, on r²SCAN's orbitals, at 10.14, 11.21, 12.38, 13.69 and 15.13 Å³ per atom. The cell's shape changes as it does under a slight pressure in r²SCAN. At each volume, r²SCAN relaxed the atoms.", "The error is judged from the energies' scatter and their changes with the settings, and from the error of the volume, on which a modulus depends steeply. It leaves out the RPA's own error. The calculations went as far as 54 k-points."], "caution": "Some of these results are doubtful; see the notes after them.", "values": {"bulk_modulus_by_the_RPA_in_GPa": null}, "structure": {"origin_choice": 2, "cell": {"a": 5.208, "c": 10.959}, "sites": [["Li", "4a", 0, 0.25, 0.125], ["Gd", "4b", 0, 0.25, 0.625], ["F", "16f", 0.1603, 0.0284, 0.7946]], "relaxed_in": "r²SCAN", "starting_structure": "a calculated one, made by putting other elements into a structure from the Materials Project or the Crystallography Open Database and relaxing it with the learned potential PET-OMat"}, "notes_on_the_results": {"notes": ["Bulk modulus by the RPA: 84 ± 13 GPa, at zero pressure and without vibrations. That is at 12.43 Å³ per atom, where its energy is least.", "This result is too unsure to count as a result, since its error is over 15% of the modulus.", "From the same cells r²SCAN gives 82 GPa, at its own 12.38 Å³ per atom. The two methods' own moduli differ by no more than the error, so this doesn't settle which is the larger.", "At those volumes the RPA's energy lies 165, 58, 0, 34 and 115 meV per atom above the lowest of them, and r²SCAN's figures are 150, 34, 0, 29 and 107.", "It was run with spin, in the magnetic order that it was relaxed in. r²SCAN's orbitals give it up to 6.4 μB on an atom at the smallest volume, and 6.4 at the largest.", "r²SCAN's curve is scaled and tilted to fit the RPA's energies, which scatter about it by 10.7 meV per atom. The symmetry is kept, so nothing here tests whether the crystal is stable.", "VASP has no atomic dataset made for the empty states of Gd, which can tilt the RPA's energy with the volume. In our tests at two volumes 22% apart, VASP favoured the smaller more than a second program, our DFT code, did, by 54 meV per atom in EuS, 3 in GdN and 78 in YbS. The error allows for that."], "on_the_method": {"caveats": ["VASP has no atomic dataset made for the empty states of Gd, which can tilt the RPA's energy with the volume. In our tests at two volumes 22% apart, VASP favoured the smaller more than a second program, our DFT code, did, by 54 meV per atom in EuS, 3 in GdN and 78 in YbS."]}}, "run_times": {"this_calculation": ["Our DFT code, r²SCAN relaxation in a fixed cell, 7 runs (12 atoms, 245 k-points, spin-polarised): from 10 s to 21 s (both of those: 3 steps) on 16 vCPUs (AMD EPYC), summing to 1.8 min."]}}